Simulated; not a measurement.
{"series": "recombinative desorption, as the site's atoms change (reaction: CH₃* + H* → CH₄(g); crystal: Ge; face: (001)-2×1; cover of the other sites: none; site: neighbouring atoms of two dimers in one row)", "what_changes": "the site's atoms", "about": "These values are gathered from the members' own records, and the series may have further members that aren't given here. A pair of members is compared in the methods that have both. The methods disagree on it if two put it in opposite orders, each by more than any stated margin, and it's otherwise too close to tell if one is within that margin. Signs are counted likewise. A percentage is null where the mean size is within the margin. Agreement between methods doesn't show that they're right.", "quantities": [{"quantity": "the barrier from the lowest earlier minimum on the surface to the saddle, in eV", "methods_and_checks": ["Plane-wave PAW DFT on slabs in the DFT code, with no zero-point terms. A learned potential proposed the structures, r²SCAN+rVV10 converged them, and any other method is a single point on those. This sort of step missed our check against measurements. Against 6 measured barriers to the desorption of H₂ from Si, Ge and diamond, and of HCl and HBr from Ge, with zero-point terms added and the lowest of our mechanisms for each, r²SCAN+rVV10 was off by 0.33 eV on average (15% of their mean size), and too high in 4. On the same structures the error was 0.34 eV (15%) in HSE06-D3(BJ), 0.43 eV (19%) in rev-vdW-DF2, 0.49 eV (21%) in RPBE. Of 8 differences over 0.3 eV between those cases, r²SCAN+rVV10 had the right sign in 8, and was off by 0.63 eV (39%) on average. Most of the references rest on desorption peaks with an assumed prefactor, and are uncertain by about 15%. The largest misses, on diamond, are each for one mechanism. RPBE has no dispersion term, so can put a state that dispersion binds, as it does a large adsorbed molecule, far too high. The methods' agreement is therefore also counted without it."], "members": [{"member": "at neighbouring atoms of two dimers in one row (Ge–CH₃ and Ge–H)", "r²SCAN+rVV10": 2.63, "HSE06-D3(BJ)": 2.76, "rev-vdW-DF2": 2.49, "RPBE": 2.57}, {"member": "at neighbouring atoms of two dimers in one row (Ge–CH₃ and Sn–H)", "r²SCAN+rVV10": 2.42, "HSE06-D3(BJ)": 2.56, "rev-vdW-DF2": 2.1, "RPBE": 2.17}], "agreement": {"margin": 0.03, "all methods but RPBE": {"on_each_member's_sign": {"agree": 2, "disagree": 0}, "on_each_pair's_order": {"agree": 1, "disagree": 0}}, "all methods": {"on_each_member's_sign": {"agree": 2, "disagree": 0}, "on_each_pair's_order": {"agree": 1, "disagree": 0}}, "HSE06-D3(BJ) against r²SCAN+rVV10": {"on_each_member's_sign": {"agree": 2, "disagree": 0}, "on_each_pair's_order": {"agree": 1, "disagree": 0}, "mean_difference": 0.135, "mean_absolute_difference_as_percent_of_the_mean_size": 5.3, "mean_absolute_difference_in_changes_between_members_as_percent_of_their_mean_size": 4.8}, "rev-vdW-DF2 against r²SCAN+rVV10": {"on_each_member's_sign": {"agree": 2, "disagree": 0}, "on_each_pair's_order": {"agree": 1, "disagree": 0}, "mean_difference": -0.23, "mean_absolute_difference_as_percent_of_the_mean_size": 9.1, "mean_absolute_difference_in_changes_between_members_as_percent_of_their_mean_size": 85.7}, "RPBE against r²SCAN+rVV10": {"on_each_member's_sign": {"agree": 2, "disagree": 0}, "on_each_pair's_order": {"agree": 1, "disagree": 0}, "mean_difference": -0.155, "mean_absolute_difference_as_percent_of_the_mean_size": 6.1, "mean_absolute_difference_in_changes_between_members_as_percent_of_their_mean_size": 90.5}}}, {"quantity": "the largest rise on the whole way from the reactants to the products, any desorption included, in eV", "methods_and_checks": ["Plane-wave PAW DFT on slabs in the DFT code, with no zero-point terms. A learned potential proposed the structures, r²SCAN+rVV10 converged them, and any other method is a single point on those. This sort of step missed our check against measurements. Against 6 measured barriers to the desorption of H₂ from Si, Ge and diamond, and of HCl and HBr from Ge, with zero-point terms added and the lowest of our mechanisms for each, r²SCAN+rVV10 was off by 0.33 eV on average (15% of their mean size), and too high in 4. On the same structures the error was 0.34 eV (15%) in HSE06-D3(BJ), 0.43 eV (19%) in rev-vdW-DF2, 0.49 eV (21%) in RPBE. Of 8 differences over 0.3 eV between those cases, r²SCAN+rVV10 had the right sign in 8, and was off by 0.63 eV (39%) on average. Most of the references rest on desorption peaks with an assumed prefactor, and are uncertain by about 15%. The largest misses, on diamond, are each for one mechanism. RPBE has no dispersion term, so can put a state that dispersion binds, as it does a large adsorbed molecule, far too high. The methods' agreement is therefore also counted without it."], "members": [{"member": "at neighbouring atoms of two dimers in one row (Ge–CH₃ and Ge–H)", "r²SCAN+rVV10": 2.63, "HSE06-D3(BJ)": 2.76, "rev-vdW-DF2": 2.49, "RPBE": 2.57}, {"member": "at neighbouring atoms of two dimers in one row (Ge–CH₃ and Sn–H)", "r²SCAN+rVV10": 2.42, "HSE06-D3(BJ)": 2.56, "rev-vdW-DF2": 2.1, "RPBE": 2.17}], "agreement": {"margin": 0.03, "all methods but RPBE": {"on_each_member's_sign": {"agree": 2, "disagree": 0}, "on_each_pair's_order": {"agree": 1, "disagree": 0}}, "all methods": {"on_each_member's_sign": {"agree": 2, "disagree": 0}, "on_each_pair's_order": {"agree": 1, "disagree": 0}}, "HSE06-D3(BJ) against r²SCAN+rVV10": {"on_each_member's_sign": {"agree": 2, "disagree": 0}, "on_each_pair's_order": {"agree": 1, "disagree": 0}, "mean_difference": 0.135, "mean_absolute_difference_as_percent_of_the_mean_size": 5.3, "mean_absolute_difference_in_changes_between_members_as_percent_of_their_mean_size": 4.8}, "rev-vdW-DF2 against r²SCAN+rVV10": {"on_each_member's_sign": {"agree": 2, "disagree": 0}, "on_each_pair's_order": {"agree": 1, "disagree": 0}, "mean_difference": -0.23, "mean_absolute_difference_as_percent_of_the_mean_size": 9.1, "mean_absolute_difference_in_changes_between_members_as_percent_of_their_mean_size": 85.7}, "RPBE against r²SCAN+rVV10": {"on_each_member's_sign": {"agree": 2, "disagree": 0}, "on_each_pair's_order": {"agree": 1, "disagree": 0}, "mean_difference": -0.155, "mean_absolute_difference_as_percent_of_the_mean_size": 6.1, "mean_absolute_difference_in_changes_between_members_as_percent_of_their_mean_size": 90.5}}}, {"quantity": "the reaction energy, in eV", "methods_and_checks": ["Plane-wave PAW DFT on slabs in the DFT code, with no zero-point terms. A learned potential proposed the structures, r²SCAN+rVV10 converged them, and any other method is a single point on those. This sort of step missed our check against measurements. Against 6 measured barriers to the desorption of H₂ from Si, Ge and diamond, and of HCl and HBr from Ge, with zero-point terms added and the lowest of our mechanisms for each, r²SCAN+rVV10 was off by 0.33 eV on average (15% of their mean size), and too high in 4. On the same structures the error was 0.34 eV (15%) in HSE06-D3(BJ), 0.43 eV (19%) in rev-vdW-DF2, 0.49 eV (21%) in RPBE. Of 8 differences over 0.3 eV between those cases, r²SCAN+rVV10 had the right sign in 8, and was off by 0.63 eV (39%) on average. Most of the references rest on desorption peaks with an assumed prefactor, and are uncertain by about 15%. The largest misses, on diamond, are each for one mechanism. RPBE has no dispersion term, so can put a state that dispersion binds, as it does a large adsorbed molecule, far too high. The methods' agreement is therefore also counted without it."], "members": [{"member": "at neighbouring atoms of two dimers in one row (Ge–CH₃ and Ge–H)", "r²SCAN+rVV10": 0.68, "HSE06-D3(BJ)": 0.61, "rev-vdW-DF2": 0.33, "RPBE": 0.0}, {"member": "at neighbouring atoms of two dimers in one row (Ge–CH₃ and Sn–H)", "r²SCAN+rVV10": 0.32, "HSE06-D3(BJ)": 0.27, "rev-vdW-DF2": -0.01, "RPBE": -0.34}], "agreement": {"margin": 0.03, "all methods but RPBE": {"on_each_member's_sign": {"agree": 1, "disagree": 0, "too_close_to_tell": 1}, "on_each_pair's_order": {"agree": 1, "disagree": 0}}, "all methods": {"on_each_member's_sign": {"agree": 0, "disagree": 1, "too_close_to_tell": 1}, "on_each_pair's_order": {"agree": 1, "disagree": 0}}, "HSE06-D3(BJ) against r²SCAN+rVV10": {"on_each_member's_sign": {"agree": 2, "disagree": 0}, "on_each_pair's_order": {"agree": 1, "disagree": 0}, "mean_difference": -0.06, "mean_absolute_difference_as_percent_of_the_mean_size": 12.0, "mean_absolute_difference_in_changes_between_members_as_percent_of_their_mean_size": 5.6}, "rev-vdW-DF2 against r²SCAN+rVV10": {"on_each_member's_sign": {"agree": 1, "disagree": 0, "too_close_to_tell": 1}, "on_each_pair's_order": {"agree": 1, "disagree": 0}, "mean_difference": -0.34, "mean_absolute_difference_as_percent_of_the_mean_size": 68.0, "mean_absolute_difference_in_changes_between_members_as_percent_of_their_mean_size": 5.6}, "RPBE against r²SCAN+rVV10": {"on_each_member's_sign": {"agree": 0, "disagree": 1, "too_close_to_tell": 1}, "on_each_pair's_order": {"agree": 1, "disagree": 0}, "mean_difference": -0.67, "mean_absolute_difference_as_percent_of_the_mean_size": 134.0, "mean_absolute_difference_in_changes_between_members_as_percent_of_their_mean_size": 5.6}}}]}